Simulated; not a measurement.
{"formula": "YScPdGa", "space_group": "Amm2", "property": "plasma frequency and Fermi velocity", "method": {"name": "r²SCAN", "program": "The DFT code and BoltzTraP2 26.3.1", "known_error": "In our tests on 28 metals, its plasma frequencies missed the measured ones by 13% in the median and were mostly too high, most of all in the magnets Fe and FeSn, at 1.7 and 2.6 times the measured."}, "notes": ["BoltzTraP2 interpolated the bands from 430 irreducible k-points. The sums over the Fermi surface are at 300 K, without spin–orbit coupling. The plasma frequency is Drude's, unscreened. All electrons are taken to have one mean free path λ, which isn't calculated. Correlations that make electrons heavier are left out."], "structure": {"cell": {"a": 4.36, "b": 3.545, "c": 10.948}, "sites": [["Y", "2a", 0, 0, 0], ["Sc", "2b", 0.5, 0, 0.2828], ["Pd", "2b", 0.5, 0, 0.578], ["Ga", "2a", 0, 0, 0.729]], "relaxed_in": "r²SCAN", "starting_structure": "a calculated one from the Alexandria database"}, "values": {"plasma_frequency_eV": 3.19, "rms_fermi_velocity_1e5_m_per_s": 3.79, "resistivity_times_mean_free_path_1e-16_ohm_m2": 19.9, "lowest_plasma_frequency_eV": 1.92, "highest_plasma_frequency_eV": 4.44, "resistivity_times_mean_free_path_along_best_axis_1e-16_ohm_m2": 11.6, "resistivity_times_mean_free_path_along_worst_axis_1e-16_ohm_m2": 40.1}, "ground_state": {"method": "r²SCAN", "program": "dft", "energy_above_hull_meV_per_atom": 64, "magnetic_order": "none"}, "notes_on_the_results": {"notes": ["The plasma frequency is 4.44 eV along b, 2.68 along a and 1.92 along c, with a root mean square of 3.19. On their own k-mesh, these sums have 0.57 states per eV and atom at the Fermi level.", "The resistivity times λ is 11.6 × 10⁻¹⁶ Ω m² along b, 25.5 along a and 40.1 along c, with a harmonic mean of 19.9."]}, "run_times": {"this_property": ["r²SCAN single point with band energies, 3 runs (4 atoms, 540 k-points): from 17 s (bands at 156 k-points) to 28 s (bands at 320 k-points) on 4 vCPUs (AMD EPYC), summing to 70 s.", "BoltzTraP2, band interpolation and Boltzmann transport, 2 runs (4 atoms, 5 bands): 5 s (430 irreducible k-points) and 6 s (156 irreducible k-points) on 4 vCPUs (AMD EPYC).", "Together these used 5.4 vCPU-minutes."]}}